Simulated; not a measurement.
{"formula": "NaMgF3", "space_group": "Pnma", "property": "the elastic constants, and the bulk, shear and Young's moduli", "method": {"name": "small strains, starting from the crystal as relaxed in optB86b-vdW", "program": "VASP 6.6.1", "run_in": "optB86b-vdW", "as_run": ["VASP strained the relaxed crystal, in optB86b-vdW."], "in_general": "The cell is strained slightly along each independent direction, its atoms are relaxed, and the elastic constants are read from the stresses, in the ground state's own method and magnetic order. The moduli are Hill's means for a dense polycrystal at 0 K. They say how a perfect crystal gives at first, and nothing of when it yields or breaks. Our DFT code, VASP or ABINIT gives the forces and stresses, and our own scripts fit the constants to them. Outside our DFT code they also relax the atoms, and they correct VASP's stress for its cutoff."}, "notes": ["VASP strained the relaxed crystal, in optB86b-vdW."], "structure": {"cell": {"a": 5.528, "b": 7.692, "c": 5.367}, "sites": [["Na", "4c", 0.0507, 0.25, 0.4867], ["Mg", "4a", 0, 0, 0], ["F", "4c", 0.4691, 0.25, 0.5947], ["F", "8d", 0.2039, 0.5495, 0.701]], "relaxed_in": "optB86b-vdW", "starting_structure": "a measured one from the Crystallography Open Database"}, "values": {"bulk_modulus_in_GPa": 72, "shear_modulus_in_GPa": 44, "Young's_modulus_in_GPa": 109}, "notes_on_the_results": {"notes": ["Elastic constants in GPa (atoms relaxed under strains of about 1%, x along a and y in the plane of a and b): C₁₁ = 138, C₁₂ = 41.0, C₁₃ = 50.2, C₂₂ = 136, C₂₃ = 36.8, C₃₃ = 118, C₄₄ = 39.5, C₅₅ = 46.5, C₆₆ = 45.1.", "A polycrystal, by Hill's mean: bulk modulus 71.9 GPa, shear modulus 43.6 GPa, Young's modulus 109 GPa, Poisson's ratio 0.25."]}, "run_times": {"this_calculation": ["The learned potential PET-OMat, finite-difference Hessian to precondition DFT's relaxation, 7 runs (20 atoms): 11 to 15 s each on 4 vCPUs (AMD EPYC), summing to 94 s.", "VASP, optB86b-vdW relaxation in a fixed cell for the elastic constants, 7 runs (20 atoms, 90 k-points): from 2.2 min (2 steps) to 5.3 min (3 steps) on 32 vCPUs, summing to 24 min.", "Together these used 13 vCPU-hours."]}}